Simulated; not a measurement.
{"formula": "Rb2CdCl4", "space_group": "I4/mmm", "property": "point defect", "of": {"defect": "interstitial Cd"}, "method": {"name": "HSE06 supercell at one k-point, with the atoms held where r²SCAN+rVV10 left them after a search in PBEsol, and corrected for its size", "program": "VASP 6.6.1, with our DFT code for the band gap and the permittivities, and pydefect 0.10.1 for the correction"}, "notes": ["Charges from +2 to 0 were calculated, in a supercell of 56 atoms whose images lie 10.3 Å apart. There, at one mean-value k-point, away from Γ, VASP relaxed seven defect structures with PBEsol, and then, with r²SCAN+rVV10, the best at each charge that the defect held. A relaxation stops, often at its first step in the second functional, once it is predicted to gain under 4 meV more in the first or 8 meV in the second, and that gain is counted. One that runs out of steps may have up to 50 meV left. The size correction (after Kumagai and Oba) uses a static permittivity of 5.1 to 11.2 by axis.", "Only its likeliest places were calculated, so a lower one may have been missed. Only the nearest neighbours are listed, so longer bonds may be left out.", "The remaining notes are on the crystal's structure and ground state.", "The gap of a halide in r²SCAN+rVV10 is typically 25 to 35% too narrow, by our tests."], "caution": "Some of these results are doubtful; see the notes after them.", "values": {"host_band_gap_eV": 4.58, "stable_charges": [2, 0], "further_charges_may_be_stable": true, "transition_levels": [{"charges": "+2/0", "above_valence_band_eV": 3.31, "below_conduction_band_eV": 1.28}]}, "structure": {"cell": {"a": 5.17, "c": 16.116}, "sites": [["Rb", "4e", 0, 0, 0.3605], ["Cd", "2a", 0, 0, 0], ["Cl", "4c", 0, 0.5, 0], ["Cl", "4e", 0, 0, 0.1613]], "relaxed_in": "r²SCAN+rVV10", "starting_structure": "a calculated one from the Materials Project"}, "ground_state": {"method": "r²SCAN+rVV10", "program": "our DFT code", "energy_above_hull_meV_per_atom": 16, "magnetic_order": "none"}, "notes_on_the_results": {"notes": ["VASP then ran HSE06 on three of the defect's structures and on the perfect cell, with the atoms held. Those are the states that were stable in r²SCAN or might become so, and the hybrid hasn't tested any other charge. The valence-band top is the perfect cell's highest level, moved by r²SCAN's step from its k-point to the true top, and the gap of 4.6 eV is HSE06's by our DFT code.", "As the Fermi level rises through the gap, the defect's charge goes from +2 to 0. (+2/0) lies 3.31 eV above the valence-band top and 1.28 eV below the conduction-band bottom. It takes more than one electron at once (negative U), and there the charge +1 lies 0.53 eV higher. No negative state was found to be stable in the gap.", "Counting from the valence-band top, the study from r²SCAN+rVV10's energies, in the same gap, has (+2/0) at 3.22 eV.", "At a charge of +2, it has 4 Cl at 2.52 Å. At a charge of 0, it has 6 Cl at 3.40 to 3.62 Å and 4 Rb at 3.45 Å.", "No run was made at a negative charge, since the search stops where PBEsol shows no level of the defect's own for more electrons, so such a state isn't ruled out.", "HSE06 often makes so wide a gap too narrow, by a few tenths of an eV or, in the widest, by over 2 eV, so levels may lie further from one edge or both than is given, and one just inside the true gap may be missed.", "The remaining notes are on the crystal's structure and ground state.", "Learned potentials relaxed some other structures of this formula and put them higher, and DFT didn't calculate them, so one may still be lower."], "on_the_method": {"known_error": "This sort of defect wasn't checked systematically, but donors' levels deeper than 0.1 eV were 0.3 eV from measured ones on average, and anion vacancies' 0.5 eV."}}, "run_times": {"this_property": ["Our DFT code, r²SCAN single point, 2 runs (7 atoms): 6 s (75 k-points) and 11 s (200 k-points) on 4 vCPUs (AMD EPYC).", "Our DFT code, r²SCAN single point with band energies, 2 runs (7 atoms, 75 k-points): 8 s (bands at 14 k-points) and 11 s (bands at 50 k-points) on 4 vCPUs (AMD EPYC).", "Our DFT code, HSE06 single point with band energies (7 atoms, 32 k-points, bands at 2 k-points): 21 s on 16 vCPUs (AMD EPYC).", "Our DFT code, r²SCAN single point with band energies (7 atoms, 147 k-points, bands at 4 k-points): 11 s on 4 vCPUs (AMD EPYC).", "Our DFT code, r²SCAN DFPT Γ-point phonons, permittivity and Born charges with their ground state (7 atoms, 75 k-points, further k-points of its own for the field's response): 26 s on 16 vCPUs (AMD EPYC).", "pydefect, finite-size charge corrections, 9 runs: 2 to 3 s each on 4 vCPUs (AMD EPYC), summing to 21 s.", "Its runs, timed or not, include those on the perfect crystal, and the semilocal search for the defect's structures."]}}